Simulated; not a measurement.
{"formula": "GaAsO4", "space_group": "P3_121", "property": "relaxed structure and ground state", "method": {"name": "vdW-DF3-opt2", "program": "VASP 6.6.1", "in_general": "The crystal is relaxed with density functional theory in VASP, a plane-wave PAW code, using vdW-DF3-opt2, a nonlocal van der Waals functional, with spin. DFT starts from a learned potential's guess (PET-MAD or PET-OMat) where that lies near the starting structure, and from the starting structure too where the guess goes far. A few collinear magnetic orders are tried wherever a moment survives, and the relaxation keeps the starting symmetry unless such an order lowers it. All this is at 0 K, for perfectly ordered crystals, without zero-point energy, spin–orbit coupling or a Hubbard U. VASP gives the energies, forces and stresses, and our own optimiser moves the atoms and the cell, with the stress corrected for the finite cutoff."}, "structure": {"cell": {"a": 4.973, "c": 11.494}, "sites": [["Ga", "3a", 0.448, 0, "1/3"], ["As", "3b", 0.4457, 0, "5/6"], ["O", "6c", 0.0695, 0.6766, 0.2853], ["O", "6c", 0.0909, 0.6991, 0.7971]], "relaxed_in": "vdW-DF3-opt2", "starting_structure": "a measured one from the Crystallography Open Database", "before_relaxation": {"space_group": "P3_121", "cell": {"a": 4.993, "c": 11.366}, "sites": [["Ga", "3a", 0.4504, 0, "1/3"], ["As", "3b", 0.4499, 0, "5/6"], ["O", "6c", 0.091, 0.6915, 0.2859], ["O", "6c", 0.0955, 0.6965, 0.7912]]}}, "values": {"volume_Å3_per_atom": 13.68, "density_g_per_cm3": 4.22, "formation_energy_eV_per_atom": -1.579, "band_gap_eV": 3.19, "least_direct_gap_eV": 3.25, "magnetic_order": "none"}, "measured": ["Measured at 293 K: a = 4.993 Å and c = 11.366 Å (Revue de Chimie Minerale 20, 338, 1983; COD 1518033). The relaxed volume is 0.3% larger. In the measured cell, the relaxed fractional coordinates put every atom within 0.10 Å of its measured place."], "notes_on_the_results": {"notes": ["Relaxed GaAsO₄: space group P3_121, 18 atoms in the primitive cell, 13.68 Å³ per atom, 4.22 g/cm³", "Neighbours: Ga has 4 O (2 at 1.85 and 2 at 1.86 Å) [GaO₄ tetrahedron, angles 104 to 114°]. As has 4 O at 1.70 Å [AsO₄ tetrahedron, angles 106 to 114°]. O1 has 1 As at 1.70 Å and 1 Ga at 1.85 Å (As–O–Ga 127°). O2 has 1 As at 1.70 Å and 1 Ga at 1.86 Å (As–O–Ga 126°).", "Formation energy: −1.579 eV per atom, from α-Ga (space group Cmce), grey As (space group R-3m) and O₂ molecules.", "Magnetism: no moments survive from a start with parallel spins.", "Band gap (vdW-DF3-opt2): 3.19 eV, indirect, from M to Γ. The least direct gap is 3.25 eV, at Γ."]}, "run_times": {"this_calculation": ["VASP, vdW-DF3-opt2 single point, 2 runs (18 atoms): 39 s (36 k-points, spin-polarised, light settings) and 76 s (108 k-points) on 32 vCPUs.", "The learned potential PET-OMat, finite-difference Hessian to precondition DFT's relaxation (18 atoms): 12 s on 4 vCPUs (Intel Xeon).", "VASP, vdW-DF3-opt2 relaxation (18 atoms, 36 k-points, 4 steps): 1.7 min on 32 vCPUs (Intel Xeon).", "VASP, vdW-DF3-opt2 single point with band energies, 2 runs (18 atoms, 50 k-points): 57 s (bands at 27 k-points) and 98 s (bands at 78 k-points) on 32 vCPUs (Intel Xeon).", "Together these used 3.3 vCPU-hours."]}}